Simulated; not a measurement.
{"formula": "AuTaTe5", "space_group": "Cmcm", "property": "electric field gradients and quadrupole couplings", "method": {"name": "r²SCAN+rVV10", "program": "dft", "known_error": "These runs use's own PAW data, which differ from the ground state's."}, "notes": ["The gradients are for atoms at rest. Vzz is the tensor's principal value of largest size. A coupling is the size of eQVzz/h, for the isotope's tabulated quadrupole moment Q (Stone, IAEA, INDC(NDS)-0833, 2021). A site's number counts its element's sites in the structure's order.", "Spin–orbit coupling is left out, which can move the gradients at and beside Au, Ta and Te. In our tests it moved some heavy elements' by next to nothing, and Bi's in Bi₂Se₃ by over half."], "caution": "Some of these results are doubtful; see the notes after them.", "structure": {"cell": {"a": 3.803, "b": 13.762, "c": 15.798}, "sites": [["Au", "4a", 0, 0, 0], ["Ta", "4c", 0, 0.5025, 0.25], ["Te", "4c", 0, 0.1578, 0.25], ["Te", "8f", 0, 0.1071, 0.6544], ["Te", "8f", 0, 0.395, 0.5875]], "relaxed_in": "r²SCAN+rVV10", "starting_structure": "a guess, made by putting other elements into another crystal's structure, and relaxing or resizing it with learned potentials"}, "values": {"sites": {"Au": {"Vzz_1e21_V_per_m2": 8.76, "asymmetry": 0.5, "Vzz_axis": "at 75° to its shortest bond (to Te)", "isotope": "197Au", "quadrupole_coupling_size_MHz": 116, "highest_NQR_line_MHz": 60.3}, "Ta": {"Vzz_1e21_V_per_m2": -11.3, "asymmetry": 0.26, "isotope": "181Ta", "quadrupole_coupling_size_MHz": 865, "highest_NQR_line_MHz": 184}, "Te1": {"Vzz_1e21_V_per_m2": -23.8, "asymmetry": 0.63}, "Te2": {"Vzz_1e21_V_per_m2": 31.0, "asymmetry": 0.2}, "Te3": {"Vzz_1e21_V_per_m2": -32.1, "asymmetry": 0.54}}}, "ground_state": {"method": "r²SCAN+rVV10", "program": "dft", "energy_above_hull_meV_per_atom": 0, "magnetic_order": "none"}, "notes_on_the_results": {"notes": ["At Au, a coarser mesh of k-points changes the gradient by 12%.", "By Löwdin's projections in the DFT code, Au's d orbitals hold 9.55 electrons, and dxy + dx²−y² − (dxz + dyz)/2 − dz² is −0.07, with z along the axis of Vzz. These counts move charge from anions to cations, so they compare only between sites with like neighbours, and to about 0.03 electron. A positive imbalance makes Vzz more positive, but uneven p orbitals, which aren't counted, often outweigh it.", "The gradient at Au is less sure than the known error says. Those of linear gold(I) were 11 to 38% too small, and those of square-planar gold(III) up to 1.9 mm/s off, most of all where the measured one is near zero.", "At Ta, Te1, Te2 and Te3, a coarser mesh of k-points may change the gradient by up to a quarter, or by 0.04 × 10²¹ V/m² where it is small."]}, "run_times": {"this_property": ["r²SCAN+rVV10 single point with electric field gradients (14 atoms, 432 k-points): 3.5 min on 4 vCPUs (Intel Xeon).", "r²SCAN+rVV10 single point with electric field gradients on a coarser k-mesh as a check (14 atoms, 324 k-points): 2.2 min on 4 vCPUs (Intel Xeon).", "r²SCAN+rVV10 single point (14 atoms, 324 k-points): 34 s on 16 vCPUs (AMD EPYC).", "Together these used 32 vCPU-minutes."]}}